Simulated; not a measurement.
{"formula": "La3Y2Sc", "space_group": "Cmmm", "property": "orbital make-up of the electronic states", "method": {"name": "r²SCAN, with Löwdin's projections of the states", "program": "our DFT code", "known_error": "In our tests on 61 crystals, our DFT code and VASP agreed within 0.05 eV on a centre and 1 point on a share nine times in ten, but another choice of orbitals often changes a share by 10 to 60% of itself, and typically moves a centre by 0.1 eV, or by 0.3 for an early metal's d and 0.7 for a metal's p."}, "notes": ["Our DFT code projects the states on free atoms' orbitals, made orthogonal by Löwdin's method, and our own script averages over energy, so counts and shares are approximate.", "A shell's centre is the mean energy of the middle 80% of its filled states, over all its element's atoms, and its marks are the means around their 10% and 90% points. Its count includes its share of the bonds, so a formally empty shell has one too.", "Energies are from the Fermi level, and states are counted down to −12 eV, or −17 for La 5d, Y 4d and Sc 3d. A shell may have gaps between its marks, so its centre is a mean and needn't be a level. Weight in a distant band can pull a mark far out, and the centre too.", "Densities of states are of both spins, and are converged to about 5%, except beside narrow peaks and in dips. Those at the Fermi level are averaged over about 0.1 eV, so beside a steep edge they take in its tail.", "The rest of the states lies in shells that aren't named, such as most elements' outer s, or in no orbital, as between the atoms. Most metals' empty p shells aren't projected on, so their neighbours' counts and shares take in part of that weight.", "The d shells of La, Y and Sc are wide enough to take in part of the neighbours' states, so their weight in the filled states and at the Fermi level can be too high.", "The f shell of La is empty in the free atom, so its count is mixed in from other states, and its weight in the filled states and at the Fermi level depends much on the projection."], "structure": {"cell": {"a": 5.834, "b": 17.715, "c": 3.977}, "sites": [["La", "2a", 0, 0, 0], ["La", "4i", 0, 0.3477, 0], ["Y", "4j", 0, 0.1738, 0.5], ["Sc", "2c", 0.5, 0, 0.5]], "relaxed_in": "r²SCAN", "starting_structure": "a calculated one from the Alexandria database"}, "values": {"filled_shells": {"La 5d": {"electrons_per_atom": 2.5, "centre_eV": -1.01, "lower_mark_eV": -2.0, "upper_mark_eV": -0.2}, "La 4f": {"electrons_per_atom": 0.1, "centre_eV": -0.52, "lower_mark_eV": -1.2, "upper_mark_eV": -0.1}, "Y 4d": {"electrons_per_atom": 1.8, "centre_eV": -0.88, "lower_mark_eV": -1.8, "upper_mark_eV": -0.2}, "Sc 3d": {"electrons_per_atom": 1.6, "centre_eV": -0.84, "lower_mark_eV": -1.7, "upper_mark_eV": -0.2}}, "states_at_the_fermi_level_per_eV_per_atom": 1.3, "mean_states_per_eV_per_atom_in_ranges_from_the_fermi_level": {"−1.5 to 0 eV": 1.36, "−0.3 to 0 eV": 1.33, "0 to 0.3 eV": 1.44, "0 to 1.5 eV": 1.87}, "shares_at_the_fermi_level_percent": {"La 5d": 45, "Y 4d": 28, "Sc 3d": 13, "La 4f": 5, "the rest": 10}, "states_at_the_fermi_level_per_eV_per_atom_of_its_element": {"La 5d": 1.17, "La 4f": 0.13, "Y 4d": 1.08, "Sc 3d": 0.99}}, "ground_state": {"method": "r²SCAN", "program": "our DFT code", "energy_above_hull_meV_per_atom": 78, "magnetic_order": "none"}, "notes_on_the_results": {"notes": ["Within 1.5 eV of the Fermi level the density of states, per eV and atom and averaged over about 0.1 eV, is highest (2.77) at +0.85 eV. It stays above half of that from +0.12 to +1.33 eV. Within 1.5 eV of the Fermi level it is lowest (0.99) at the upper end of that range."]}, "run_times": {"this_property": ["Our DFT code, r²SCAN single point with density of states (6 atoms, 441 k-points, 2,448-point k-mesh for the density of states): 26 s on 16 vCPUs (AMD EPYC)."]}}